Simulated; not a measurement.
{"formula": "In0.622Al0.378Sb", "space_group": "F-43m", "property": "random alloy", "of": {"alloy": "In1-xAlxSb", "x": 0.378}, "method": {"name": "r²SCAN+rVV10 on a special quasirandom cell of 90 atoms, at 0 K and without the entropy of mixing; the gap is HSE06's without spin–orbit coupling, self-consistent on one k-point, plus what a dense mesh adds in the end members, and with degenerate band edges averaged", "program": "The DFT code, and icet 4.0 for the arrangement", "known_error": "In our tests on 14 alloys of tetrahedral semiconductors, the gap (with spin–orbit coupling, where that was calculated) was on average 0.2 eV narrower than the measured one (mostly at low temperature); outside the nitrides the bowing was on average 0.1 eV off, and usually too small; and six alloys' interaction parameters lay on average 0.03 eV from those fitted to phase diagrams, usually above."}, "notes": ["A point with no name holds a band edge of an end member, and in the alloy may lie on a valley's slope.", "The distances are means over each shared site's 4 nearest atoms.", "The formation energy is relative to fcc Al, fcc In and rhombohedral Sb.", "Our list of phases has no other structure of this formula, so none was compared.", "Coordinates of k are in the reciprocal axes of the conventional cell."], "structure": {"cell": {"a": 6.378}, "sites": [[{"In": 0.622, "Al": 0.378}, "4a", 0, 0, 0], ["Sb", "4c", 0.25, 0.25, 0.25]], "relaxed_in": "r²SCAN+rVV10", "starting_structure": "one between the relaxed InSb and AlSb, both begun in the structure of InSb, which is a measured one from the Crystallography Open Database"}, "values": {"band_gap_eV": 1.05, "band_gap_with_spin_orbit_eV": 0.84, "gap_type": "direct", "valence_top_at": "Γ", "conduction_bottom_at": "Γ", "gaps_to_the_conduction_edge_at_other_points_eV": {"L": 1.35, "near k = (0.39, 0.39, 0.39)": 1.42}, "bowing_at_this_x_eV": 0.2, "end_members_gaps_in_this_structure_eV": {"InSb": 0.37, "AlSb": 1.76}, "mixing_energy_meV_per_atom": 6.1, "interaction_parameter_eV_per_shared_site": 0.052, "formation_energy_eV_per_atom": -0.209, "density_g_per_cm3": 5.21, "volume_Å3_per_atom": 32.44, "volume_above_vegards_law_percent": -0.3, "mean_nearest_neighbour_distances_Å": {"In–Sb": 2.81, "Al–Sb": 2.68}}, "ground_state": {"method": "r²SCAN+rVV10", "program": "dft", "energy_above_hull_meV_per_atom": 6}, "notes_on_the_results": {"notes": ["The gap with spin–orbit coupling is HSE06's, less the 0.21 eV that the coupling takes from r²SCAN+rVV10's gap in this cell.", "The bowing is of the gap at Γ, which is 0.37 eV in InSb and 2.32 in AlSb.", "The structure is the supercell's average, in InSb's symmetry, and the atoms lie up to 0.20 Å from its sites. A learned potential took the relaxation's first steps, and DFT finished it."]}, "run_times": {"this_property": ["r²SCAN+rVV10 single point, 9 runs (2 atoms): from 2 s (6×6×6 k-mesh, light settings) to 24 s (360 k-points) on 4 vCPUs, summing to 64 s.", "r²SCAN+rVV10 relaxation, 2 runs (2 atoms, 4 steps): 4 s (6×6×6 k-mesh) and 19 s (11×11×11 k-mesh) on 4 vCPUs.", "r²SCAN+rVV10 relaxation (90 atoms, 2×2×2 k-mesh, 4 steps): 21 min on 16 vCPUs (AMD EPYC).", "r²SCAN+rVV10 single point with band energies, 7 runs (2 atoms): from 3 s (7×7×7 k-mesh, bands at 2 k-points) to 5 s (45 k-points, bands at 5 k-points) on 4 vCPUs, summing to 28 s.", "r²SCAN+rVV10 single point with band energies (90 atoms, 1 k-point, bands at 13 k-points): 24 min on 16 vCPUs (Intel Xeon).", "r²SCAN+rVV10+SOC single point with band energies, 3 runs (2 atoms): from 20 s (6×6×6 k-mesh, bands at 7 k-points) to 31 s (45 k-points, bands at 5 k-points) on 4 vCPUs (Intel Xeon), summing to 72 s.", "r²SCAN+rVV10+SOC single point with band energies (90 atoms, 1 k-point, bands at 1 k-point): 15 min on 32 vCPUs (AMD EPYC).", "The learned potential PET-MAD, first guess at the structure, which DFT may not use (2 atoms): 14 s on 4 vCPUs (Intel Xeon).", "The learned potential PET-MAD, relaxations of the shaken end members, with the choice of their supercell (90 atoms): 38 s on 4 vCPUs (Intel Xeon).", "HSE06 single point with band energies, 4 runs (2 atoms, bands at 5 k-points): from 14 s (6×6×6 k-mesh) to 27 s (45 k-points) on 16 vCPUs, summing to 85 s.", "icet and the learned potential PET-MAD, search for a special quasirandom structure, and its relaxation to start DFT from (90 atoms): 37 s on 4 vCPUs (Intel Xeon).", "HSE06 single point with unfolded bands (90 atoms, 1 k-point, bands at 4 k-points): 29 min on 32 vCPUs (AMD EPYC).", "Together these used 36 vCPU-hours.", "Of these, the runs added for a random alloy's supercell used 36 vCPU-hours.", "Its runs, timed or not, include those on its pure end members."]}}